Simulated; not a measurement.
{"series": "Scattering at Ir(100), with adsorbed oxygen", "what_changes": "its amount", "about": "These values are gathered from the members' own records, and the series may have further members that aren't given here. A pair of members is compared in the methods that have both. The methods disagree on it if two put it in opposite orders, each by more than any stated margin, and it's otherwise too close to tell if one is within that margin. Signs are counted likewise. A percentage is null where the mean size is within the margin. Agreement between methods doesn't show that they're right.", "quantities": [{"quantity": "drift_lost", "methods_and_checks": ["Plane-wave PAW DFT in the DFT code gave the probabilities with which the face reflects each Bloch state at the Fermi level of a half-infinite crystal into each other one. Boltzmann's equation then gave what that costs a current along the face, with the crystal's own band velocities and one mean free path for all states. Nothing is fitted. Structures were relaxed in r²SCAN (with rVV10 under a sheet), in cells about 1 nm wide, but for steps and ordered layers. A learned potential first relaxed any defects and roughness, and annealed or melted any cover that was laid at random, which may have ordered. All methods share those structures. Faces and their endings were chosen by their geometry, and not by their energies. drift_lost is 0 for a face that keeps every electron's velocity along it, and 1 for a diffuse one, and it passes 1 where electrons are turned back. One minus it is the specularity that gives a thick film the same resistivity under Fuchs' boundary condition on this crystal's own Fermi surface. That isn't the one that the free-electron formula would fit, nor the share that keeps its wavevector. The added resistivity times the thickness is for one such face on a film that is much thicker than the mean free path, and doesn't depend on that path. Both are means over the current's directions in the face, unless one is named. A point defect's cross-section is the rise in drift_lost over the flat bare face's, times the area for each defect. The atoms are frozen. Left out are roughness on scales beyond the cell, any conduction by surface states or by a covering layer itself, collisions while an electron lingers at the face, and a thin film's own quantised bands. This method missed its lab check. The main method differed from 14 measured rises in resistivity of thin single-crystal films, of 6 elemental metals, by a factor of 1.8 on average (all too low), with a guessed roughness or cover and the other face diffuse. In the one magnet it was over fourfold too low. It differed from 12 measured effects of covering or roughening a face by a factor of 2.0 on average, and on differences between one metal's covers did hardly better than predicting none. Nearly all of those measurements are from one laboratory. No compound has a firm check. Earlier calculations of scattering at faces missed too. For adsorbates in eight small cells, a cutoff of 570 eV, a thicker slab and a denser self-consistent mesh each moved drift_lost by at most 1.5%, four times the summed k-points by at most 3% (but one bare face's by 7%), and a deeper and finer relaxation by at most 6%. Cells 1.5 times as wide moved it by at most 3% for four rough faces and by +13% for an oxidised one, and raised four lone adsorbates' cross-sections by 0 to 23%. A smearing of 0.2 eV can itself change a face's reflections. Quantum wave packets, in tight-binding models fitted to DFT, were run on wide unrelaxed films 4 to 10 nm thick, with a lifetime of 15 fs. Their rise over the bulk's resistivity was the following multiple of this model's for the same finite film: 1.07 to 1.4 for rough Cu(111) and Cu(100), 1.4 to 1.6 for rough Rh(111), 1.6 to 2.4 for rough Mo(100), 0.8 to 0.9 for flat Cu(111), 1.2 to 1.3 for flat Rh(111), and 1.6 to 1.9 for flat Mo(100). On flat Cu(100) they gave a rise of 2 to 4%, where this model gives under 0.5%."], "members": [{"member": "flat and bare", "r²SCAN": 0.267, "PBEsol": 0.263, "LAK": 0.266, "PBEsol+SOC": 0.269}, {"member": "one adsorbed O in the cell", "note": "It has one in each 118 Å².", "r²SCAN": 0.444, "PBEsol": 0.438, "LAK": 0.442, "PBEsol+SOC": 0.463}, {"member": "about 4 O atoms on each nm², laid at random and annealed", "r²SCAN": 0.691, "PBEsol": 0.684, "LAK": 0.686, "PBEsol+SOC": 0.699}, {"member": "about 8 O atoms on each nm², laid at random and annealed", "note": "Its two samples' drift_lost differs by 0.07.", "r²SCAN": 0.704, "PBEsol": 0.69, "LAK": 0.705, "PBEsol+SOC": 0.71}, {"member": "about 16 O atoms on each nm², laid at random and annealed", "r²SCAN": 0.772, "PBEsol": 0.768, "LAK": 0.766, "PBEsol+SOC": 0.794}], "agreement": {"margin": 0.02, "all methods": {"on_each_member's_sign": {"agree": 5, "disagree": 0}, "on_each_pair's_order": {"agree": 9, "disagree": 0, "too_close_to_tell": 1}}, "PBEsol against r²SCAN": {"on_each_member's_sign": {"agree": 5, "disagree": 0}, "on_each_pair's_order": {"agree": 9, "disagree": 0, "too_close_to_tell": 1}, "mean_difference": -0.007, "mean_absolute_difference_as_percent_of_the_mean_size": 1.2, "mean_absolute_difference_in_changes_between_members_as_percent_of_their_mean_size": 1.8}, "LAK against r²SCAN": {"on_each_member's_sign": {"agree": 5, "disagree": 0}, "on_each_pair's_order": {"agree": 9, "disagree": 0, "too_close_to_tell": 1}, "mean_difference": -0.0026, "mean_absolute_difference_as_percent_of_the_mean_size": 0.5, "mean_absolute_difference_in_changes_between_members_as_percent_of_their_mean_size": 1.4}, "PBEsol+SOC against r²SCAN": {"on_each_member's_sign": {"agree": 5, "disagree": 0}, "on_each_pair's_order": {"agree": 9, "disagree": 0, "too_close_to_tell": 1}, "mean_difference": 0.0114, "mean_absolute_difference_as_percent_of_the_mean_size": 2.0, "mean_absolute_difference_in_changes_between_members_as_percent_of_their_mean_size": 4.2}}}]}